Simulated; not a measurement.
{"formula": "TlFe(SO4)2", "space_group": "R-3", "property": "Bader charges", "method": {"name": "r²SCAN+U (U = 2.5 eV on Fe), with Bader's analysis of the density", "program": "our DFT code", "known_error": "In our tests on over 100 crystals, our DFT code's and VASP's mean charges of an element differed by 0.01 e in the median, and by about 0.3 e at most, in perchlorates, where our DFT code's match a calculation with all the electrons."}, "notes": ["A Bader charge is not an oxidation state: in a salt it's usually smaller, and in an alloy it also counts how the atoms share the space.", "Our own script averages the atoms' charges, and gives any maximum of the density on a bond between two like atoms of a non-metal or metalloid to those atoms.", "The values leave out spin–orbit coupling.", "The remaining notes are on the crystal's structure and ground state.", "In our tests on oxides, the gap in r²SCAN with a U missed measured ones by 0.5 eV on average, and was about as often too wide as too narrow.", "r²SCAN+U can choose the wrong magnetic order, or give one to a crystal that really has none."], "structure": {"cell": {"a": 4.849, "c": 24.737}, "sites": [["Tl", "3a", 0, 0, 0], ["Fe", "3b", 0, 0, 0.5], ["S", "6c", 0, 0, 0.2347], ["O", "6c", 0, 0, 0.2935], ["O", "18f", 0.0287, 0.3972, 0.8811]], "relaxed_in": "r²SCAN+U (U = 2.5 eV on Fe)", "starting_structure": "a calculated one from the Alexandria database"}, "values": {"mean_charges_e": {"Tl": 0.89, "Fe": 2.08, "S": 4.1, "O": -1.4}, "mean_basin_volumes_Å3": {"Tl": 30.8, "Fe": 7.5, "S": 3.5, "O": 15.1}}, "ground_state": {"method": "r²SCAN+U", "program": "our DFT code", "energy_above_hull_meV_per_atom": 0, "magnetic_order": "antiferromagnetic"}, "run_times": {"this_property": ["Our DFT code, r²SCAN+U single point with Bader charges (24 atoms, 128 k-points, spin-polarised): 52 s on 16 vCPUs (Intel Xeon)."]}}